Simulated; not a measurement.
{"formula": "Mg2Rh5BeB2", "space_group": "P4/mbm", "property": "orbital make-up of the electronic states", "method": {"name": "r²SCAN, with Löwdin's projections of the states", "program": "our DFT code", "known_error": "In our tests on 61 crystals, our DFT code and VASP agreed within 0.05 eV on a centre and 1 point on a share nine times in ten, but another choice of orbitals often changes a share by 10 to 60% of itself, and typically moves a centre by 0.1 eV, or by 0.3 for an early metal's d and 0.7 for a metal's p."}, "notes": ["Our DFT code projects the states on free atoms' orbitals, made orthogonal by Löwdin's method, and our own script averages over energy, so counts and shares are approximate.", "A shell's centre is the mean energy of the middle 80% of its filled states, over all its element's atoms, and its marks are the means around their 10% and 90% points. Its count includes its share of the bonds, so a formally empty shell has one too.", "Energies are from the Fermi level, and states are counted down to −12 eV, or −17 for B 2p. A shell may have gaps between its marks, so its centre is a mean and needn't be a level. Weight in a distant band can pull a mark far out, and the centre too.", "Densities of states are of both spins, and are converged to about 5%, except beside narrow peaks and in dips. Those at the Fermi level are averaged over about 0.1 eV, so beside a steep edge they take in its tail.", "The rest of the states lies in shells that aren't named, such as most elements' outer s, or in no orbital, as between the atoms. Most metals' empty p shells aren't projected on, so their neighbours' counts and shares take in part of that weight."], "values": {"filled_shells": {"Rh 4d": {"electrons_per_atom": 8.4, "centre_eV": -2.79, "lower_mark_eV": -5.4, "upper_mark_eV": -0.9}, "B 2p": {"electrons_per_atom": 2.4, "centre_eV": -4.63, "lower_mark_eV": -6.5, "upper_mark_eV": -1.6}}, "states_at_the_fermi_level_per_eV_per_atom": 0.28, "mean_states_per_eV_per_atom_in_ranges_from_the_fermi_level": {"−1.5 to 0 eV": 0.83, "−0.3 to 0 eV": 0.31, "0 to 0.3 eV": 0.28, "0 to 1.5 eV": 0.24}, "shares_at_the_fermi_level_percent": {"Rh 4d": 64, "B 2p": 11, "the rest": 25}, "states_at_the_fermi_level_per_eV_per_atom_of_its_element": {"Rh 4d": 0.37, "B 2p": 0.15}}, "structure": {"cell": {"a": 9.141, "c": 2.867}, "sites": [["Mg", "4g", 0.1752, 0.6752, 0], ["Rh", "2c", 0, 0.5, 0.5], ["Rh", "8j", 0.0702, 0.2073, 0.5], ["Be", "2a", 0, 0, 0], ["B", "4g", 0.37, 0.87, 0]], "relaxed_in": "r²SCAN", "starting_structure": "a calculated one from the Materials Cloud three-dimensional crystals database, as copied in the data set Massive Atomic Diversity"}, "ground_state": {"method": "r²SCAN", "program": "our DFT code", "energy_above_hull_meV_per_atom": 0, "magnetic_order": "none"}, "notes_on_the_results": {"notes": ["Within 1.5 eV of the Fermi level the density of states, per eV and atom and averaged over about 0.1 eV, is highest (1.46) at −1.45 eV. It stays above half of that from −2.38 to −0.63 eV, which reaches beyond those 1.5 eV. Within 1.5 eV of the Fermi level it is lowest (0.13) at +0.90 eV."]}, "run_times": {"this_property": ["Our DFT code, r²SCAN single point with density of states (20 atoms, 192 k-points, 1,472-point k-mesh for the density of states): 45 s on 16 vCPUs (AMD EPYC)."]}}